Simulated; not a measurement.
{"formula": "Bi3GaO6", "space_group": "Cmc2_1", "property": "pair of antisites", "of": {"defect": "Bi and Ga on each other's sites", "charge": 0}, "method": {"name": "r²SCAN supercell, relaxed in a fixed cell", "program": "dft", "known_error": "It wasn't checked against measurement; in our tests larger cells changed it by up to 0.52 eV, and may change it by more where the two atoms aren't neighbours or leave their sites."}, "notes": ["Only the neutral defect was calculated, though in a crystal with a gap a charged one may cost less.", "An element's sites are numbered in the order in which the structure lists them.", "The values leave out spin–orbit coupling.", "The remaining notes are on the crystal's structure and ground state.", "With spin–orbit coupling a gap in r²SCAN is usually too narrow, so it needn't be nearer the real one than the gap without."], "values": {"energy_to_exchange_two_nearby_atoms_eV": null}, "structure": {"cell": {"a": 9.516, "b": 11.87, "c": 5.447}, "sites": [["Bi", "4a", 0, 0.1005, 0], ["Bi", "8b", 0.1917, 0.3828, -0.0135], ["Ga", "4a", 0, 0.3047, 0.5409], ["O", "4a", 0, 0.276, 0.2131], ["O", "4a", 0, 0.4395, 0.7151], ["O", "8b", 0.1494, 0.0334, 0.2598], ["O", "8b", 0.1634, 0.2492, 0.6943]], "relaxed_in": "r²SCAN", "starting_structure": "a calculated one from the Alexandria database"}, "ground_state": {"method": "r²SCAN", "program": "dft", "energy_above_hull_meV_per_atom": 58, "magnetic_order": "none"}, "notes_on_the_results": {"notes": ["Its energy isn't settled. Of the 29 atoms over 5.1 Å away, it moves 3 by more than the 0.5 Å that is allowed. The largest such move is O's 0.75 Å, so the supercell may be too small for it, or the crystal unstable. The crystal itself has a lower form, into which the defect lets it relax. With both atoms back on their own sites, the supercell of 80 atoms relaxes to 16 meV per atom under the crystal, or 1.32 eV in all. There O has moved furthest, by 0.70 Å, and to within 0.1 Å the space group is Cc. In a supercell of 80 atoms that repeats every 10.9 Å, the calculation gave 0.82 eV for the exchange of Bi2–Ga (3.65 Å). The swap is set against the supercell relaxed without it, which lies 1.32 eV under the undistorted crystal. A lone swap's energy in this crystal may be very different, so nothing here counts as a value. A learned potential (PET-OMat) gave DFT its first guess.", "The remaining notes are on the crystal's structure and ground state.", "Without spin–orbit coupling, a wide gap in r²SCAN of an oxide of Bi is typically within about 10% of the measured edge of absorption."]}, "run_times": {"this_property": ["The learned potential PET-OMat, relaxations of a supercell with an antisite pair (80 atoms, 4 defect positions): 3.3 min on 16 vCPUs (AMD EPYC).", "r²SCAN relaxation in a fixed cell, 5 runs (80 atoms, 6 k-points): from 22 s (7 steps) to 61 s (15 steps) on 16 vCPUs, summing to 3.4 min.", "r²SCAN single point, 10 runs (80 atoms): from 19 s (6 k-points, spin-polarised) to 2.1 min (3×3×3 k-mesh) on 16 vCPUs, summing to 9.2 min.", "r²SCAN single point, 2 runs (20 atoms): 11 s (24 k-points) and 36 s (108 k-points) on 4 vCPUs (Intel Xeon 6975P-C).", "Together these used 4.3 vCPU-hours.", "Its runs, timed or not, include those on the perfect crystal."]}}